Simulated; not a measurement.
{"formula": "La2BiO2", "space_group": "I4/mmm", "property": "vacancy", "of": {"defect": "La vacancy", "charge": 0}, "method": {"name": "r²SCAN supercell, relaxed in a fixed cell", "program": "dft", "known_error": "In 25 pure metals the vacancy's energy was 0.3 eV from the measured one on average and up to 1.1 eV off; no alloy or metallic compound was checked, and of magnetic compounds only two oxides, whose O vacancies were 0.3 and 0.9 eV too high."}, "notes": ["The values leave out spin–orbit coupling."], "values": {"formation_energy_with_its_atom_put_in_its_element_eV": null, "element_as": null, "change_of_net_moment_muB": null}, "structure": {"cell": {"a": 4.078, "c": 14.244}, "sites": [["La", "4e", 0, 0, 0.3352], ["Bi", "2a", 0, 0, 0], ["O", "4d", 0, 0.5, 0.25]], "relaxed_in": "r²SCAN", "starting_structure": "a calculated one from the Materials Project"}, "ground_state": {"method": "r²SCAN", "program": "dft", "energy_above_hull_meV_per_atom": 0, "magnetic_order": "none"}, "notes_on_the_results": {"notes": ["Its energy isn't settled. It moves atoms over 5.8 Å away by up to 0.6 Å, so the whole supercell is changing its structure. The electrons or holes that it frees crowd the bands of so small a supercell, which can make its energy far too high. In a supercell of 50 atoms that repeats every 9.6 Å, the calculation gave 6.86 eV for the vacancy, against double hcp La (space group P6_3/mmc). The vacancy is set against the supercell relaxed without it, which lies 0.05 eV under the undistorted crystal. A lone vacancy's energy in this crystal may be very different, so nothing here counts as a value. A learned potential (PET-OMat) gave DFT its first guess."]}, "run_times": {"this_property": ["The learned potential PET-OMat, relaxations of a supercell with a vacancy (49 atoms, 1 defect position): 40 s on 16 vCPUs (Intel Xeon).", "r²SCAN relaxation in a fixed cell, 3 runs (18 k-points): from 4.6 min (49 atoms, 8 steps) to 12 min (50 atoms, 6 steps) on 16 vCPUs, summing to 28 min.", "r²SCAN single point, 2 runs (5 atoms): 9 s (180 k-points) and 51 s (1,280 k-points) on 4 vCPUs (Intel Xeon).", "r²SCAN single point, 3 runs: from 46 s (49 atoms, 18 k-points) to 10 min (50 atoms, 128 k-points) on 16 vCPUs, summing to 16 min.", "Together these used 12 vCPU-hours.", "Its runs, timed or not, include those on the perfect crystal, but not any shared ones behind its element's energy."]}}